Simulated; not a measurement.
{"formula": "Fe2Al3", "space_group": "I4/mmm", "property": "Bader charges", "method": {"name": "r²SCAN, with Bader's analysis of the density", "program": "our DFT code", "known_error": "In our tests on over 100 crystals, our DFT code's and VASP's mean charges of an element differed by 0.01 e in the median, and by about 0.3 e at most, in perchlorates, where our DFT code's match a calculation with all the electrons."}, "notes": ["Sites are numbered by element in the order of the structure's list, and are given only where an element's atoms differ by 0.05 e or more.", "A Bader charge is not an oxidation state: in a salt it's usually smaller, and in an alloy it also counts how the atoms share the space.", "Our own script averages the atoms' charges, and gives any maximum of the density on a bond between two like atoms of a non-metal or metalloid to those atoms.", "Electrons between the atoms, as in an electride, count as an atom's unless the density has a maximum there.", "The remaining notes are on the crystal's structure and ground state.", "r²SCAN puts the magnetic metals Cr, Fe and Co too low in energy beside many of their compounds, so one that has been made can seem unstable, most of all where that element is among its competing phases.", "r²SCAN can give a metal moments that are too large, or that the real one lacks, and can choose the wrong order."], "values": {"mean_charges_e": {"Fe": -2.29, "Al": 1.53}, "charges_of_unlike_sites_e": {"Al1": 1.68, "Al2": 1.45}, "mean_basin_volumes_Å3": {"Fe": 20.1, "Al": 7.3}}, "structure": {"cell": {"a": 2.956, "c": 14.215}, "sites": [["Fe", "4e", 0, 0, 0.3987], ["Al", "2a", 0, 0, 0], ["Al", "4e", 0, 0, 0.1894]], "relaxed_in": "r²SCAN", "starting_structure": "a calculated one from the Alexandria database"}, "ground_state": {"method": "r²SCAN", "program": "our DFT code", "energy_above_hull_meV_per_atom": 56, "magnetic_order": "antiferromagnetic"}, "run_times": {"this_property": ["Our DFT code, r²SCAN single point with Bader charges (10 atoms, 768 k-points, spin-polarised): 29 s on 16 vCPUs (AMD EPYC)."]}}